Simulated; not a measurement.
{"material": "HfGe on 6H-SiC(000-1)", "family": "contacts to silicon carbide", "design": {"semiconductor": "6H-SiC", "face": "(000-1)", "contact": "HfGe"}, "name": "HfGe on 6H-SiC(000-1)", "semiconductor": "6H-SiC", "semiconductor_face": "(000-1)", "contact": "HfGe", "contact_structure": "FeB type", "contact_space_group": "Pnma", "spin": "none, so any magnetic order is left out", "terminating_element": null, "segregated_element": null, "method": "Periodic cells of alternating semiconductor and contact, each with two interfaces and its own orientation of the contact, which takes the strain. The learned potential PET-MAD chose each cell's endings and arrangement. Our DFT code then relaxed all but the semiconductor's middle in r²SCAN (PAW, 480 eV). A barrier joins r²SCAN's Fermi level to the bulk's HSE06 band edges through the electrostatic potential in that middle, with spin–orbit coupling in the valence edge. It is the named face's, and the interface energy is the mean of that face's and the opposite one's. The interface energy is against the bulk semiconductor and the strained contact, whose strain energy is the learned potential's, at the chemical potentials given, which are in the middle of any range that is left free, and against the pure element for any added atoms. That with no reservoir has each cell at the potentials that favour it least, of those that the two crystals allow. A relaxation has settled once its forces are under 0.12 eV/Å and the next step promises under 0.03 eV, or once they are under 0.35 eV/Å and two steps have gained under 0.03 eV.", "check_against_measurements": {"summary": "This method failed its comparison with measurements on such contacts. Against 8 published barriers of cleanly laid or reacted contacts on bare 6H-SiC, it was 0.39 eV off (root mean square), and 0.18 eV too high on average. Seven more, on oxygen-covered 3C-SiC, were 0.71 eV too low. Over all 15, the difference between two contacts was 0.51 eV off, which is worse than the 0.41 eV of predicting none, and had the right sign in only 12 of 23 pairs that differ by 0.2 eV or more. Most compounds, and interface energies, are unchecked. The calculated gaps are 0.11 to 0.14 eV under the measured ones in Hara's thesis (Kyoto University). So these values are this method's, and aren't known to be a real contact's.", "properties": {}}, "notes": ["on this polar face the barrier is rough, as the potential's slope in the semiconductor's middle is followed in a straight line to the face", "every interface is clean and at 0 K; the search lets the outer 3 to 4 Å of each crystal mix, which for a reactive metal can take up most or all of the contact, as that may be only 11 Å thick", "the search is short and can miss the lowest arrangement, and the barriers have no image lowering or band bending", "the k-mesh is shifted to leave out the zone's centre, so states at a band's very edge aren't sampled; a negative barrier means that the Fermi level lies in the band, and its size is rough", "VASP supplied the band edges' small steps from the k-mesh to the true extrema, and the spin–orbit shift", "the search could add or remove outer atoms, so the element that meets the contact needn't be the one that usually ends this face"], "electron_barrier_eV": 1.04, "hole_barrier_eV": 1.86, "hse06_band_gap_eV": 2.91, "interface_energy_J_per_m2": 1.91, "interface_energy_with_no_reservoir_J_per_m2": 2.31, "values_are": "means over the cells", "cells_without_a_result": 0, "barrier_standard_error_eV": 0.29, "barrier_standard_error_is": "from these cells' scatter", "chemical_potentials_against_the_elements_eV": {"Si": -0.36, "C": -0.36, "Hf": -0.69, "Ge": -0.69}, "cells": [{"contact_face": "(100)", "contact_strains_percent": [4.9, -0.1], "area_angstrom2": 65.6, "formula": "C72Ge18Hf24Si73", "electron_barrier_eV": 0.76, "hole_barrier_eV": 2.15, "interface_energy_J_per_m2": 1.77, "rough_electron_barrier_at_the_opposite_face_eV": 0.95, "k_mesh": [6, 2, 1], "largest_force_eV_per_angstrom": 0.117, "relaxation_settled": true, "thickest_mixed_layer_angstrom": 0.1, "contact_atoms": 42, "contact_atoms_over_3.6_angstrom_from_the_semiconductors": 26, "structure_from_the_learned_potential": {"lattice_angstrom": [[4.615, 2.664, 0.0], [-6.153, 10.658, 0.0], [-3.543, 1.51, 35.143]], "species": ["Ge", "Ge", "Ge", "Ge", "Ge", "Ge", "Hf", "Hf", "Hf", "Hf", "Hf", "Hf", "Si", "Si", "Si", "Si", "Si", "Si", "Si", "Si", "Si", "C", "C", "C", "C", "C", "C", "C", "C", "Si", "Si", "Si", "Si", "Si", "Si", "Si", "Si", "C", "C", "C", "C", "C", "C", "C", "C", "Si", "Si", "Si", "Si", "Si", "Si", "Si", "Si", "C", "C", "C", "C", "C", "C", "C", "C", "Si", "Si", "Si", "Si", "Si", "Si", "Si", "Si", "C", "C", "C", "C", "C", "C", "C", "C", "Si", "Si", "Si", "Si", "Si", "Si", "Si", "Si", "C", "C", "C", "C", "C", "C", "C", "C", "Si", "Si", "Si", "Si", "Si", "Si", "Si", "Si", "C", "C", "C", "C", "C", "C", "C", "C", "Si", "Si", "Si", "Si", "Si", "Si", "Si", "Si", "C", "C", "C", "C", "C", "C", "C", "C", "Si", "Si", "Si", "Si", "Si", "Si", "Si", "Si", "C", "C", "C", "C", "C", "C", "C", "C", "Si", "Si", "Si", "Si", "Si", "Si", "Si", "Si", "C", "C", "C", "C", "C", "C", "C", "C", "Hf", "Hf", "Hf", "Hf", "Hf", "Hf", "Ge", "Ge", "Ge", "Ge", "Ge", "Ge", "Hf", "Hf", "Hf", "Hf", "Hf", "Hf", "Ge", "Ge", "Ge", "Ge", "Ge", "Ge", "Hf", "Hf", "Hf", "Hf", "Hf", "Hf"], "cartesian_positions_angstrom": [[0.426, 5.17, -14.76], [-1.451, 8.43, -14.768], [2.633, 1.493, -14.716], [1.095, 7.738, -14.34], [3.022, 4.332, -14.075], [-0.897, 11.107, -14.08], [-1.482, 6.261, -12.848], [0.345, 3.239, -12.801], [-3.184, 9.371, -12.844], [4.273, 2.477, -12.555], [1.681, 6.053, -12.422], [-0.074, 9.098, -12.426], [-4.156, 11.822, -12.384], [-1.455, 4.45, -10.47], [-0.003, 7.108, -10.471], [-3.03, 7.181, -10.471], [1.548, 4.353, -10.402], [-1.616, 9.824, -10.407], [-0.005, 1.709, -10.339], [-4.672, 9.797, -10.346], [-3.114, 12.413, -10.209], [1.566, 6.211, -9.887], [0.006, 8.914, -9.887], [-1.525, 6.228, -9.833], [-3.108, 8.91, -9.759], [0.007, 3.514, -9.767], [3.064, 3.537, -9.685], [-1.559, 11.545, -9.687], [1.511, 0.871, -9.629], [1.551, 6.215, -7.944], [0.003, 8.898, -7.945], [-1.532, 6.223, -7.92], [-3.083, 8.895, -7.862], [0.006, 3.541, -7.865], [3.073, 3.55, -7.808], [-1.543, 11.547, -7.808], [1.53, 0.884, -7.776], [-3.076, 5.33, -7.322], [-1.528, 7.999, -7.303], [0.008, 5.336, -7.304], [-1.544, 2.678, -7.258], [-4.607, 7.984, -7.257], [-3.074, 10.65, -7.209], [1.531, 2.672, -7.21], [-1.548, 13.318, -7.192], [-4.608, 7.984, -5.35], [-3.073, 10.651, -5.324], [-3.076, 5.33, -5.386], [-1.53, 7.993, -5.375], [-1.543, 2.676, -5.35], [0.004, 5.337, -5.375], [-0.003, -0.002, -5.314], [1.534, 2.671, -5.324], [-1.531, 11.539, -4.711], [1.54, 0.889, -4.708], [0.004, 8.874, -4.735], [-3.07, 8.871, -4.724], [1.534, 6.226, -4.736], [-1.539, 6.217, -4.748], [3.074, 3.562, -4.712], [-0.006, 3.564, -4.725], [-1.538, 11.546, -2.831], [1.538, 0.888, -2.831], [0.0, 8.882, -2.831], [-3.077, 8.882, -2.831], [1.538, 6.217, -2.831], [-1.538, 6.217, -2.831], [3.077, 3.553, -2.831], [0.0, 3.553, -2.831], [-3.077, 12.434, -2.204], [0.0, 1.776, -2.204], [-1.538, 9.77, -2.204], [-4.615, 9.77, -2.204], [0.0, 7.105, -2.204], [-3.077, 7.105, -2.204], [1.538, 4.441, -2.204], [-1.538, 4.441, -2.204], [-3.077, 12.434, -0.317], [0.0, 1.776, -0.317], [-1.538, 9.77, -0.317], [-4.615, 9.77, -0.317], [0.0, 7.105, -0.317], [-3.077, 7.105, -0.317], [1.538, 4.441, -0.317], [-1.538, 4.441, -0.317], [-4.615, 7.993, 0.307], [-3.077, 10.658, 0.307], [-3.077, 5.329, 0.307], [-1.538, 7.993, 0.307], [-1.538, 2.664, 0.307], [0.0, 5.329, 0.307], [0.0, 0.0, 0.307], [1.538, 2.664, 0.307], [-4.615, 7.993, 2.2], [-3.077, 10.658, 2.2], [-3.077, 5.329, 2.2], [-1.538, 7.993, 2.2], [-1.538, 2.664, 2.2], [0.0, 5.329, 2.2], [0.0, 0.0, 2.2], [1.538, 2.664, 2.2], [-3.077, 12.434, 2.831], [0.0, 1.776, 2.831], [-1.538, 9.77, 2.831], [-4.615, 9.77, 2.831], [0.0, 7.105, 2.831], [-3.077, 7.105, 2.831], [1.538, 4.441, 2.831], [-1.538, 4.441, 2.831], [-3.084, 12.438, 4.714], [-0.0, 1.777, 4.719], [-1.538, 9.768, 4.707], [-4.617, 9.772, 4.712], [0.001, 7.094, 4.714], [-3.074, 7.1, 4.712], [1.54, 4.44, 4.723], [-1.536, 4.438, 4.72], [-1.548, 11.552, 5.329], [1.533, 0.89, 5.357], [0.002, 8.867, 5.329], [-3.075, 8.88, 5.332], [1.544, 6.215, 5.364], [-1.537, 6.208, 5.357], [3.079, 3.555, 5.364], [0.001, 3.551, 5.36], [-1.568, 11.547, 7.195], [-0.011, 8.851, 7.195], [-3.08, 8.877, 7.206], [0.016, 3.559, 7.24], [1.549, 6.22, 7.246], [3.088, 3.556, 7.246], [1.538, 0.891, 7.242], [-1.534, 6.211, 7.242], [-0.033, 10.636, 7.746], [-3.086, 10.653, 7.847], [-1.544, 7.984, 7.848], [0.019, 5.327, 7.876], [1.549, 2.678, 7.876], [-1.519, 2.672, 7.896], [-6.151, 10.651, 7.888], [-3.079, 5.33, 7.889], [-0.095, 10.6, 9.569], [-3.105, 10.584, 9.746], [-1.614, 8.001, 9.746], [0.052, 5.372, 9.763], [1.604, 2.683, 9.764], [-1.521, 2.672, 9.785], [-1.498, 13.233, 9.786], [1.484, 8.068, 9.786], [-3.2, 8.807, 10.26], [-1.489, 6.248, 10.415], [-4.563, 11.568, 10.415], [-1.555, 11.457, 10.43], [-0.082, 8.908, 10.43], [3.102, 3.548, 10.488], [1.548, 6.237, 10.487], [0.051, 3.579, 10.488], [-1.616, 4.593, 11.956], [0.094, 1.627, 11.957], [-4.289, 8.185, 12.085], [-0.406, 7.56, 12.384], [1.523, 4.432, 12.403], [-2.885, 11.848, 12.389], [-2.937, 6.417, 13.546], [-5.143, 10.231, 13.554], [-2.223, 9.365, 13.687], [-1.054, 2.942, 13.873], [1.552, 2.252, 14.239], [-0.345, 5.542, 14.24], [1.727, 6.916, 15.21], [-0.247, 10.506, 15.081], [3.776, 3.365, 15.21], [0.419, 3.791, 16.236], [-1.603, 7.394, 15.947], [-3.619, 10.89, 15.942], [2.804, 5.168, 17.126], [0.806, 8.751, 16.942], [-1.243, 12.3, 16.934], [0.354, 6.146, 17.661], [-1.639, 9.705, 17.484], [2.427, 2.556, 17.654], [-1.882, 4.92, 18.578], [-3.862, 8.422, 18.366], [0.251, 1.227, 18.568], [1.444, 4.383, 19.589], [-0.59, 7.991, 19.402], [-2.604, 11.481, 19.397]]}, "structure_relaxed_in_r2scan": {"lattice_angstrom": [[4.615, 2.664, 0.0], [-6.153, 10.658, 0.0], [-3.585, 1.479, 35.248]], "species": ["Ge", "Ge", "Ge", "Ge", "Ge", "Ge", "Hf", "Hf", "Hf", "Hf", "Hf", "Hf", "Si", "Si", "Si", "Si", "Si", "Si", "Si", "Si", "Si", "C", "C", "C", "C", "C", "C", "C", "C", "Si", "Si", "Si", "Si", "Si", "Si", "Si", "Si", "C", "C", "C", "C", "C", "C", "C", "C", "Si", "Si", "Si", "Si", "Si", "Si", "Si", "Si", "C", "C", "C", "C", "C", "C", "C", "C", "Si", "Si", "Si", "Si", "Si", "Si", "Si", "Si", "C", "C", "C", "C", "C", "C", "C", "C", "Si", "Si", "Si", "Si", "Si", "Si", "Si", "Si", "C", "C", "C", "C", "C", "C", "C", "C", "Si", "Si", "Si", "Si", "Si", "Si", "Si", "Si", "C", "C", "C", "C", "C", "C", "C", "C", "Si", "Si", "Si", "Si", "Si", "Si", "Si", "Si", "C", "C", "C", "C", "C", "C", "C", "C", "Si", "Si", "Si", "Si", "Si", "Si", "Si", "Si", "C", "C", "C", "C", "C", "C", "C", "C", "Si", "Si", "Si", "Si", "Si", "Si", "Si", "Si", "C", "C", "C", "C", "C", "C", "C", "C", "Hf", "Hf", "Hf", "Hf", "Hf", "Hf", "Ge", "Ge", "Ge", "Ge", "Ge", "Ge", "Hf", "Hf", "Hf", "Hf", "Hf", "Hf", "Ge", "Ge", "Ge", "Ge", "Ge", "Ge", "Hf", "Hf", "Hf", "Hf", "Hf", "Hf"], "cartesian_positions_angstrom": [[0.445, 5.176, -14.824], [-1.449, 8.457, -14.824], [2.676, 1.543, -14.778], [1.035, 7.704, -14.299], [2.997, 4.329, -14.159], [-0.907, 11.093, -14.161], [-1.424, 6.286, -13.007], [0.445, 3.177, -12.977], [-3.182, 9.465, -12.983], [4.408, 2.546, -12.635], [1.744, 6.015, -12.408], [-0.074, 9.164, -12.409], [-4.037, 11.885, -12.466], [-1.432, 4.475, -10.488], [0.008, 7.111, -10.5], [-2.994, 7.18, -10.488], [1.514, 4.319, -10.39], [-1.657, 9.81, -10.391], [-0.056, 1.727, -10.402], [-4.684, 9.746, -10.403], [-3.084, 12.431, -10.269], [1.576, 6.203, -9.895], [0.006, 8.922, -9.895], [-1.508, 6.235, -9.801], [-3.115, 8.884, -9.714], [-0.017, 3.519, -9.714], [3.04, 3.538, -9.663], [-1.57, 11.522, -9.664], [1.507, 0.871, -9.694], [1.558, 6.214, -7.95], [0.007, 8.901, -7.95], [-1.523, 6.226, -7.911], [-3.088, 8.888, -7.852], [-0.0, 3.539, -7.852], [3.062, 3.548, -7.812], [-1.55, 11.536, -7.813], [1.525, 0.881, -7.828], [-3.073, 5.331, -7.314], [-1.522, 8.002, -7.283], [0.015, 5.339, -7.283], [-1.549, 2.674, -7.236], [-4.613, 7.981, -7.236], [-3.09, 10.651, -7.201], [1.526, 2.657, -7.201], [-1.548, 13.317, -7.2], [-4.613, 7.982, -5.349], [-3.082, 10.653, -5.329], [-3.077, 5.33, -5.387], [-1.53, 7.995, -5.373], [-1.548, 2.672, -5.348], [0.006, 5.336, -5.373], [-0.004, -0.002, -5.327], [1.531, 2.662, -5.33], [-1.536, 11.54, -4.707], [1.535, 0.887, -4.699], [0.005, 8.874, -4.725], [-3.073, 8.873, -4.717], [1.534, 6.226, -4.725], [-1.539, 6.217, -4.74], [3.072, 3.558, -4.707], [-0.006, 3.56, -4.717], [-1.538, 11.546, -2.831], [1.538, 0.888, -2.831], [0.0, 8.882, -2.831], [-3.077, 8.882, -2.831], [1.538, 6.217, -2.831], [-1.538, 6.217, -2.831], [3.077, 3.553, -2.831], [0.0, 3.553, -2.831], [-3.077, 12.434, -2.204], [0.0, 1.776, -2.204], [-1.538, 9.77, -2.204], [-4.615, 9.77, -2.204], [0.0, 7.105, -2.204], [-3.077, 7.105, -2.204], [1.538, 4.441, -2.204], [-1.538, 4.441, -2.204], [-3.077, 12.434, -0.317], [0.0, 1.776, -0.317], [-1.538, 9.77, -0.317], [-4.615, 9.77, -0.317], [0.0, 7.105, -0.317], [-3.077, 7.105, -0.317], [1.538, 4.441, -0.317], [-1.538, 4.441, -0.317], [-4.615, 7.993, 0.307], [-3.077, 10.658, 0.307], [-3.077, 5.329, 0.307], [-1.538, 7.993, 0.307], [-1.538, 2.664, 0.307], [0.0, 5.329, 0.307], [0.0, 0.0, 0.307], [1.538, 2.664, 0.307], [-4.615, 7.993, 2.2], [-3.077, 10.658, 2.2], [-3.077, 5.329, 2.2], [-1.538, 7.993, 2.2], [-1.538, 2.664, 2.2], [0.0, 5.329, 2.2], [0.0, 0.0, 2.2], [1.538, 2.664, 2.2], [-3.077, 12.434, 2.831], [0.0, 1.776, 2.831], [-1.538, 9.77, 2.831], [-4.615, 9.77, 2.831], [0.0, 7.105, 2.831], [-3.077, 7.105, 2.831], [1.538, 4.441, 2.831], [-1.538, 4.441, 2.831], [-3.079, 12.441, 4.717], [0.003, 1.781, 4.723], [-1.535, 9.771, 4.71], [-4.613, 9.776, 4.715], [0.005, 7.099, 4.717], [-3.07, 7.103, 4.715], [1.545, 4.444, 4.725], [-1.532, 4.44, 4.723], [-1.541, 11.555, 5.327], [1.538, 0.895, 5.353], [0.007, 8.874, 5.327], [-3.072, 8.884, 5.329], [1.546, 6.22, 5.359], [-1.533, 6.213, 5.354], [3.083, 3.558, 5.359], [0.008, 3.557, 5.355], [-1.556, 11.551, 7.203], [-0.004, 8.863, 7.203], [-3.072, 8.883, 7.21], [0.023, 3.565, 7.249], [1.554, 6.224, 7.255], [3.091, 3.561, 7.255], [1.544, 0.896, 7.249], [-1.528, 6.217, 7.25], [-0.02, 10.646, 7.762], [-3.075, 10.658, 7.836], [-1.537, 7.994, 7.837], [0.022, 5.333, 7.883], [1.554, 2.68, 7.882], [-1.51, 2.68, 7.877], [-6.144, 10.655, 7.88], [-3.074, 5.338, 7.88], [-0.058, 10.624, 9.598], [-3.083, 10.599, 9.738], [-1.592, 8.016, 9.738], [0.046, 5.379, 9.786], [1.606, 2.678, 9.786], [-1.512, 2.679, 9.775], [-1.508, 13.241, 9.788], [1.484, 8.059, 9.788], [-3.16, 8.833, 10.282], [-1.504, 6.258, 10.409], [-4.562, 11.554, 10.409], [-1.544, 11.471, 10.425], [-0.067, 8.913, 10.425], [3.107, 3.576, 10.447], [1.574, 6.23, 10.447], [0.041, 3.575, 10.481], [-1.659, 4.617, 11.98], [0.093, 1.583, 11.979], [-4.383, 8.125, 12.096], [-0.698, 7.696, 12.471], [1.505, 4.421, 12.426], [-2.914, 11.526, 12.47], [-3.063, 6.377, 13.598], [-5.239, 10.141, 13.596], [-2.439, 9.246, 14.003], [-0.964, 2.994, 13.885], [1.631, 2.216, 14.252], [-0.34, 5.628, 14.253], [1.777, 6.922, 15.272], [-0.286, 10.488, 15.15], [3.809, 3.403, 15.27], [0.507, 3.842, 16.224], [-1.644, 7.361, 16.002], [-3.675, 10.877, 16.001], [2.894, 5.22, 17.162], [0.76, 8.718, 17.01], [-1.298, 12.28, 17.008], [0.325, 6.144, 17.712], [-1.726, 9.658, 17.549], [2.411, 2.535, 17.712], [-1.919, 4.909, 18.653], [-3.95, 8.374, 18.463], [0.22, 1.206, 18.652], [1.444, 4.384, 19.598], [-0.658, 7.987, 19.461], [-2.64, 11.419, 19.461]]}}, {"contact_face": "(001)", "contact_strains_percent": [4.1, 1.2], "area_angstrom2": 57.4, "formula": "C64Ge22Hf24Si63", "electron_barrier_eV": 1.33, "hole_barrier_eV": 1.58, "interface_energy_J_per_m2": 2.05, "rough_electron_barrier_at_the_opposite_face_eV": 1.07, "k_mesh": [4, 4, 1], "largest_force_eV_per_angstrom": 0.11, "relaxation_settled": true, "thickest_mixed_layer_angstrom": 0.7, "contact_atoms": 46, "contact_atoms_over_3.6_angstrom_from_the_semiconductors": 30, "structure_from_the_learned_potential": {"lattice_angstrom": [[6.153, 5.329, 0.0], [-7.692, 2.664, 0.0], [-1.291, 1.374, 38.597]], "species": ["Ge", "Ge", "Hf", "Hf", "Hf", "Hf", "Ge", "Ge", "Ge", "Hf", "Ge", "Hf", "Si", "Si", "Si", "Si", "Si", "Si", "Si", "C", "C", "C", "C", "C", "C", "C", "Si", "Si", "Si", "Si", "Si", "Si", "Si", "C", "C", "C", "C", "C", "C", "C", "Si", "Si", "Si", "Si", "Si", "Si", "Si", "C", "C", "C", "C", "C", "C", "C", "Si", "Si", "Si", "Si", "Si", "Si", "Si", "C", "C", "C", "C", "C", "C", "C", "Si", "Si", "Si", "Si", "Si", "Si", "Si", "C", "C", "C", "C", "C", "C", "C", "Si", "Si", "Si", "Si", "Si", "Si", "Si", "C", "C", "C", "C", "C", "C", "C", "Si", "Si", "Si", "Si", "Si", "Si", "Si", "C", "C", "C", "C", "C", "C", "C", "Si", "Si", "Si", "Si", "Si", "Si", "Si", "C", "C", "C", "C", "C", "C", "C", "Si", "Si", "Si", "Si", "Si", "Si", "Si", "C", "C", "C", "C", "C", "C", "C", "Hf", "Hf", "Ge", "C", "Hf", "Hf", "Ge", "Hf", "Ge", "Ge", "Hf", "Ge", "Ge", "Hf", "Hf", "Hf", "Hf", "Ge", "Ge", "Ge", "Ge", "Hf", "Hf", "Hf", "Hf", "Ge", "Ge", "Ge", "Ge", "Hf", "Hf", "Hf", "Hf", "Ge", "Ge"], "cartesian_positions_angstrom": [[-3.319, 3.097, -15.231], [-0.178, 5.792, -15.216], [-2.966, 5.865, -15.126], [-6.116, 3.244, -15.061], [-1.73, 1.197, -13.705], [1.485, 3.914, -13.605], [-1.133, 3.811, -13.158], [1.674, 6.551, -13.157], [3.968, 3.987, -12.642], [-1.049, 6.444, -12.59], [0.883, 1.362, -12.58], [-3.709, 3.77, -12.56], [1.541, 4.42, -10.542], [-3.078, 1.766, -10.482], [-1.522, 4.433, -10.442], [0.05, 1.737, -10.352], [4.575, 4.421, -10.345], [0.075, 7.161, -10.335], [-4.704, 4.481, -10.282], [-3.083, 3.556, -9.849], [-1.527, 6.222, -9.825], [0.006, 3.536, -9.817], [-1.533, 0.888, -9.808], [1.579, 6.191, -9.79], [3.032, 3.58, -9.699], [-6.159, 3.548, -9.609], [0.006, 3.556, -7.898], [-3.082, 3.554, -7.904], [1.557, 6.21, -7.89], [-1.531, 6.219, -7.89], [-1.542, 0.891, -7.878], [3.06, 3.568, -7.837], [-6.158, 3.555, -7.78], [-1.538, 2.671, -7.284], [-3.073, 5.327, -7.276], [0.005, 5.332, -7.277], [-4.599, 2.656, -7.248], [6.136, 5.319, -7.239], [3.083, 5.34, -7.238], [1.528, 2.678, -7.219], [-4.604, 2.66, -5.349], [-3.073, 5.325, -5.361], [-1.538, 2.668, -5.365], [0.002, 5.331, -5.362], [-0.007, -0.006, -5.342], [1.534, 2.673, -5.335], [3.08, 5.335, -5.345], [-6.152, 3.55, -4.726], [3.082, 3.554, -4.724], [-3.073, 3.552, -4.725], [-1.538, 6.212, -4.726], [-1.537, 0.894, -4.722], [-0.006, 3.558, -4.724], [1.538, 6.215, -4.723], [-6.153, 3.553, -2.831], [3.077, 3.553, -2.831], [-3.077, 3.553, -2.831], [-1.538, 6.217, -2.831], [-1.538, 0.888, -2.831], [0.0, 3.553, -2.831], [1.538, 6.217, -2.831], [0.0, 1.776, -2.204], [1.538, 4.441, -2.204], [-4.615, 4.441, -2.204], [4.615, 4.441, -2.204], [-3.077, 1.776, -2.204], [-1.538, 4.441, -2.204], [0.0, 7.105, -2.204], [0.0, 1.776, -0.317], [1.538, 4.441, -0.317], [-4.615, 4.441, -0.317], [4.615, 4.441, -0.317], [-3.077, 1.776, -0.317], [-1.538, 4.441, -0.317], [0.0, 7.105, -0.317], [-4.615, 2.664, 0.307], [-3.077, 5.329, 0.307], [-1.538, 2.664, 0.307], [0.0, 5.329, 0.307], [0.0, 0.0, 0.307], [1.538, 2.664, 0.307], [3.077, 5.329, 0.307], [-4.615, 2.664, 2.2], [-3.077, 5.329, 2.2], [-1.538, 2.664, 2.2], [0.0, 5.329, 2.2], [0.0, 0.0, 2.2], [1.538, 2.664, 2.2], [3.077, 5.329, 2.2], [0.0, 1.776, 2.831], [1.538, 4.441, 2.831], [-4.615, 4.441, 2.831], [4.615, 4.441, 2.831], [-3.077, 1.776, 2.831], [-1.538, 4.441, 2.831], [0.0, 7.105, 2.831], [0.002, 1.772, 4.717], [1.54, 4.441, 4.719], [-4.62, 4.439, 4.721], [4.613, 4.432, 4.718], [-3.075, 1.777, 4.72], [-1.537, 4.439, 4.722], [-0.002, 7.106, 4.722], [-6.158, 3.55, 5.359], [3.073, 3.547, 5.351], [-3.081, 3.557, 5.346], [-1.538, 6.215, 5.355], [-1.534, 0.876, 5.335], [0.007, 3.549, 5.342], [1.536, 6.221, 5.347], [-1.536, 0.868, 7.215], [0.011, 3.53, 7.224], [1.537, 6.226, 7.232], [-3.081, 3.567, 7.235], [-1.538, 6.217, 7.244], [3.067, 3.55, 7.243], [-6.158, 3.55, 7.256], [-1.543, 2.648, 7.782], [3.068, 5.332, 7.831], [0.002, 5.31, 7.848], [-4.619, 2.674, 7.869], [-3.075, 5.355, 7.875], [-1.535, 7.978, 7.899], [1.54, 2.649, 7.898], [-1.551, 2.625, 9.646], [0.056, 5.24, 9.724], [3.053, 5.336, 9.716], [-4.543, 2.744, 9.774], [-3.113, 5.402, 9.79], [-1.543, 7.986, 9.816], [1.547, 2.643, 9.831], [-2.999, 3.607, 10.289], [-1.569, 0.876, 10.317], [1.568, 6.256, 10.363], [-0.058, 3.446, 10.364], [3.044, 3.625, 10.428], [-1.471, 6.182, 10.51], [-6.158, 3.525, 10.517], [0.228, 6.898, 11.936], [-1.635, 4.327, 11.948], [-1.688, 1.222, 12.347], [0.54, 4.691, 12.656], [2.731, 4.494, 12.619], [0.658, 2.383, 12.669], [-4.373, 4.343, 12.957], [-2.899, 2.515, 14.446], [-2.627, 5.424, 14.442], [-5.775, 2.694, 14.477], [0.114, 5.224, 14.666], [-0.286, 2.611, 15.44], [2.77, 5.294, 15.435], [2.48, 2.569, 15.628], [5.519, 5.243, 15.507], [-5.072, 1.977, 17.053], [-2.029, 4.609, 17.044], [-2.295, 1.85, 17.166], [0.793, 4.503, 17.256], [-4.609, 4.518, 18.142], [-1.53, 7.182, 18.067], [0.287, 1.939, 18.241], [3.401, 4.635, 18.231], [-2.915, 2.569, 19.697], [0.147, 5.241, 19.732], [-5.703, 2.67, 19.796], [-2.625, 5.338, 19.788], [-0.315, 2.677, 20.774], [2.753, 5.337, 20.758], [2.47, 2.566, 20.856], [5.543, 5.227, 20.844], [-5.071, 1.95, 22.321], [-2.019, 4.62, 22.323], [-2.281, 1.833, 22.407], [0.784, 4.496, 22.464]]}, "structure_relaxed_in_r2scan": {"lattice_angstrom": [[6.153, 5.329, 0.0], [-7.692, 2.664, 0.0], [-1.239, 1.349, 38.666]], "species": ["Ge", "Ge", "Hf", "Hf", "Hf", "Hf", "Ge", "Ge", "Ge", "Hf", "Ge", "Hf", "Si", "Si", "Si", "Si", "Si", "Si", "Si", "C", "C", "C", "C", "C", "C", "C", "Si", "Si", "Si", "Si", "Si", "Si", "Si", "C", "C", "C", "C", "C", "C", "C", "Si", "Si", "Si", "Si", "Si", "Si", "Si", "C", "C", "C", "C", "C", "C", "C", "Si", "Si", "Si", "Si", "Si", "Si", "Si", "C", "C", "C", "C", "C", "C", "C", "Si", "Si", "Si", "Si", "Si", "Si", "Si", "C", "C", "C", "C", "C", "C", "C", "Si", "Si", "Si", "Si", "Si", "Si", "Si", "C", "C", "C", "C", "C", "C", "C", "Si", "Si", "Si", "Si", "Si", "Si", "Si", "C", "C", "C", "C", "C", "C", "C", "Si", "Si", "Si", "Si", "Si", "Si", "Si", "C", "C", "C", "C", "C", "C", "C", "Si", "Si", "Si", "Si", "Si", "Si", "Si", "C", "C", "C", "C", "C", "C", "C", "Hf", "Hf", "Ge", "C", "Hf", "Hf", "Ge", "Hf", "Ge", "Ge", "Hf", "Ge", "Ge", "Hf", "Hf", "Hf", "Hf", "Ge", "Ge", "Ge", "Ge", "Hf", "Hf", "Hf", "Hf", "Ge", "Ge", "Ge", "Ge", "Hf", "Hf", "Hf", "Hf", "Ge", "Ge"], "cartesian_positions_angstrom": [[-3.34, 3.066, -15.251], [-0.211, 5.742, -15.263], [-2.983, 5.8, -15.136], [-6.151, 3.196, -15.112], [-1.789, 1.123, -13.725], [1.517, 3.93, -13.577], [-1.096, 3.724, -13.186], [1.622, 6.585, -13.308], [3.995, 3.908, -12.648], [-1.031, 6.399, -12.624], [0.871, 1.322, -12.603], [-3.684, 3.747, -12.551], [1.538, 4.425, -10.569], [-3.076, 1.777, -10.464], [-1.529, 4.436, -10.402], [0.054, 1.729, -10.361], [4.579, 4.417, -10.347], [0.071, 7.168, -10.364], [-4.706, 4.483, -10.298], [-3.085, 3.57, -9.819], [-1.526, 6.223, -9.798], [0.002, 3.531, -9.815], [-1.534, 0.885, -9.808], [1.57, 6.198, -9.797], [3.04, 3.576, -9.704], [-6.156, 3.549, -9.612], [0.006, 3.554, -7.903], [-3.083, 3.553, -7.888], [1.558, 6.208, -7.901], [-1.532, 6.217, -7.878], [-1.54, 0.887, -7.882], [3.056, 3.562, -7.845], [-6.156, 3.546, -7.788], [-1.536, 2.668, -7.276], [-3.077, 5.327, -7.263], [0.007, 5.33, -7.269], [-4.602, 2.653, -7.239], [6.139, 5.317, -7.228], [3.084, 5.335, -7.238], [1.527, 2.67, -7.218], [-4.604, 2.659, -5.347], [-3.076, 5.324, -5.357], [-1.535, 2.666, -5.366], [0.003, 5.328, -5.359], [-0.012, -0.005, -5.341], [1.534, 2.668, -5.339], [3.078, 5.334, -5.348], [-6.154, 3.546, -4.722], [3.08, 3.553, -4.721], [-3.07, 3.55, -4.722], [-1.539, 6.212, -4.723], [-1.542, 0.896, -4.717], [-0.003, 3.554, -4.72], [1.538, 6.215, -4.719], [-6.153, 3.553, -2.831], [3.077, 3.553, -2.831], [-3.077, 3.553, -2.831], [-1.538, 6.217, -2.831], [-1.538, 0.888, -2.831], [0.0, 3.553, -2.831], [1.538, 6.217, -2.831], [0.0, 1.776, -2.204], [1.538, 4.441, -2.204], [-4.615, 4.441, -2.204], [4.615, 4.441, -2.204], [-3.077, 1.776, -2.204], [-1.538, 4.441, -2.204], [0.0, 7.105, -2.204], [0.0, 1.776, -0.317], [1.538, 4.441, -0.317], [-4.615, 4.441, -0.317], [4.615, 4.441, -0.317], [-3.077, 1.776, -0.317], [-1.538, 4.441, -0.317], [0.0, 7.105, -0.317], [-4.615, 2.664, 0.307], [-3.077, 5.329, 0.307], [-1.538, 2.664, 0.307], [0.0, 5.329, 0.307], [0.0, 0.0, 0.307], [1.538, 2.664, 0.307], [3.077, 5.329, 0.307], [-4.615, 2.664, 2.2], [-3.077, 5.329, 2.2], [-1.538, 2.664, 2.2], [0.0, 5.329, 2.2], [0.0, 0.0, 2.2], [1.538, 2.664, 2.2], [3.077, 5.329, 2.2], [0.0, 1.776, 2.831], [1.538, 4.441, 2.831], [-4.615, 4.441, 2.831], [4.615, 4.441, 2.831], [-3.077, 1.776, 2.831], [-1.538, 4.441, 2.831], [0.0, 7.105, 2.831], [-0.001, 1.774, 4.717], [1.538, 4.446, 4.718], [-4.618, 4.441, 4.721], [4.613, 4.436, 4.717], [-3.075, 1.78, 4.723], [-1.536, 4.444, 4.721], [0.0, 7.107, 4.722], [-6.158, 3.553, 5.352], [3.072, 3.552, 5.346], [-3.077, 3.562, 5.347], [-1.537, 6.22, 5.352], [-1.536, 0.878, 5.338], [0.005, 3.552, 5.34], [1.539, 6.223, 5.351], [-1.536, 0.872, 7.223], [0.006, 3.537, 7.222], [1.541, 6.232, 7.241], [-3.076, 3.573, 7.24], [-1.542, 6.219, 7.246], [3.074, 3.564, 7.238], [-6.158, 3.551, 7.246], [-1.538, 2.649, 7.789], [3.07, 5.338, 7.851], [0.0, 5.317, 7.852], [-4.616, 2.686, 7.863], [-3.078, 5.362, 7.886], [-1.534, 7.98, 7.891], [1.545, 2.658, 7.869], [-1.552, 2.623, 9.656], [0.055, 5.26, 9.73], [3.052, 5.337, 9.75], [-4.542, 2.74, 9.763], [-3.115, 5.379, 9.807], [-1.546, 7.995, 9.809], [1.54, 2.645, 9.774], [-2.995, 3.594, 10.302], [-1.565, 0.88, 10.344], [1.558, 6.267, 10.357], [-0.049, 3.457, 10.367], [3.024, 3.604, 10.443], [-1.468, 6.189, 10.512], [-6.162, 3.539, 10.483], [0.244, 6.942, 11.931], [-1.57, 4.335, 11.964], [-1.562, 1.176, 12.4], [0.63, 4.717, 12.653], [2.854, 4.44, 12.669], [0.788, 2.423, 12.528], [-4.269, 4.308, 12.972], [-2.797, 2.534, 14.522], [-2.532, 5.421, 14.488], [-5.641, 2.675, 14.514], [0.223, 5.212, 14.65], [-0.185, 2.619, 15.412], [2.881, 5.289, 15.457], [2.568, 2.545, 15.689], [5.668, 5.222, 15.588], [-4.996, 1.932, 17.108], [-1.971, 4.552, 17.107], [-2.239, 1.799, 17.264], [0.843, 4.467, 17.322], [-4.542, 4.467, 18.2], [-1.45, 7.108, 18.129], [0.369, 1.872, 18.226], [3.463, 4.566, 18.238], [-2.897, 2.543, 19.787], [0.192, 5.188, 19.814], [-5.666, 2.617, 19.836], [-2.577, 5.303, 19.846], [-0.256, 2.627, 20.765], [2.814, 5.276, 20.765], [2.502, 2.515, 20.883], [5.583, 5.21, 20.86], [-5.042, 1.896, 22.353], [-1.983, 4.536, 22.367], [-2.255, 1.752, 22.467], [0.813, 4.443, 22.555]]}}], "notes_on_the_results": {"notes": ["the search could add or remove atoms at the chemical potentials given, as if from a reservoir, and the interface energy includes what that gained; had the two crystals been their only source, with pure elements left over, the same cells would give 2.31 J/m², or less if those elements reacted in turn"]}, "run_times": ["structure search with the learned potential PET-MAD, 2 runs (173 to 187 atoms): 1,002 to 1,135 s each on 16 vCPUs (AMD EPYC).", "r²SCAN relaxation in our DFT code, 2 runs (173 to 187 atoms): 681 to 875 s each on 16 vCPUs (Intel Xeon).", "r²SCAN single point in our DFT code (187 atoms): 1,108 s on 16 vCPUs (Intel Xeon).", "r²SCAN single point in our DFT code (173 atoms): 184 s on 16 vCPUs (AMD EPYC)."]}